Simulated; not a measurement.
{"formula": "Y2Fe4RhB4", "space_group": "Fmmm", "property": "relaxed structure and formation energy", "method": {"name": "r²SCAN", "program": "dft", "known_error": "On magnetic metals in our tests, it missed measured formation enthalpies by 0.08 eV per atom and volumes by 2% on average. Its competing phases and elements may have used any of our builds. Put on one zero, their energies agreed within 0.13 meV per atom in nine of ten, but about one magnetic run in fifty ended in another state."}, "notes": ["A learned potential took the relaxation's first steps, and DFT finished it. No distortion of lower symmetry was looked for, except any that an order of spins or orbitals brings, so the crystal may be unstable against one.", "The hull is built from a list of measured and predicted phases of these elements, in the same method. Most of those were relaxed by a learned potential and then loosely by DFT, which in a few left the potential's cell as it was.", "In our tests the cohesive energies of 22 transition metals missed by 0.4 eV per atom on average, and a compound carries its elements' errors in proportion.", "The states at the Fermi level are averaged over about 0.1 eV.", "A label such as Fe1 counts that element's sites, in the structure's order.", "Our list of phases has no other structure of this formula, so none was compared.", "r²SCAN puts the magnetic metals Cr, Fe and Co too low in energy beside many of their compounds, so one that has been made can seem unstable, most of all where that element is among its competing phases. In our tests, the formation energies of CoSb, Co₂P, Zr₂Co, HfCo₂, FeGe, FeSi and Cr₃Si lay about 0.1 to 0.2 eV per atom above measured ones, but those of Pt's alloys with Cr or Fe (CrPt₃, FePt, FePt₃ and Fe₃Pt) lay about as far below.", "r²SCAN can give a metal moments that are too large, or that the real one lacks, and can choose the wrong order."], "structure": {"cell": {"a": 5.036, "b": 9.782, "c": 10.833}, "sites": [["Y", "8i", 0, 0, 0.3503], ["Fe", "8e", 0.25, 0.25, 0], ["Fe", "8f", 0.25, 0.25, 0.25], ["Rh", "4a", 0, 0, 0], ["B", "16m", 0, 0.1613, 0.1376]], "relaxed_in": "r²SCAN", "before_relaxation": {"source": "a calculated one from the Open Quantum Materials Database", "space_group": "Fmmm", "cell": {"a": 5.095, "b": 9.67, "c": 10.878}, "sites": [["Y", "8i", 0, 0, 0.3511], ["Fe", "8e", 0.25, 0.25, 0], ["Fe", "8f", 0.25, 0.25, 0.25], ["Rh", "4a", 0, 0, 0], ["B", "16m", 0, 0.1637, 0.1357]]}}, "values": {"formation_energy_eV_per_atom": -0.407, "energy_above_hull_meV_per_atom": 72, "cohesive_energy_eV_per_atom": 5.6, "band_gap_eV": 0.0, "states_at_fermi_level_per_eV_per_atom": 0.38, "unenhanced_sommerfeld_coefficient_mJ_per_K2_per_mol_of_atoms": 0.91, "density_g_per_cm3": 6.81, "volume_Å3_per_atom": 12.13, "magnetic_order": "ferrimagnetic", "kind_of_order_is_decided_in_this_method": true, "net_moment_μB_per_formula_unit": 0.2, "dimensions_of_bonding": 3, "is_polar": false, "nearest_neighbours_Å": {"Fe–B": 1.95, "Rh–B": 2.17, "Y–B": 2.79}, "neighbours": {"Y": "8 B (2 at 2.79, 4 at 2.97 and 2 at 3.32 Å), 8 Fe (4 at 2.96 and 4 at 3.19 Å), 2 Rh at 2.99 Å and 3 Y (1 at 3.24 and 2 at 3.33 Å)", "Fe1": "4 B at 2.14 Å, 4 Fe (2 at 2.52 and 2 at 2.71 Å), 2 Rh at 2.75 Å and 4 Y at 3.19 Å", "Fe2": "4 B at 1.95 Å, 4 Fe (2 at 2.52 and 2 at 2.71 Å) and 4 Y at 2.96 Å [FeB₄ tetrahedron, angles 100 to 127°]", "Rh": "4 B at 2.17 Å, 4 Fe at 2.75 Å and 4 Y at 2.99 Å", "B": "4 Fe (2 at 1.95 and 2 at 2.14 Å), 1 Rh at 2.17 Å and 3 Y (1 at 2.79 and 2 at 2.97 Å)"}, "lowest_mixture_of_other_formulas": [{"formula": "YFeB4", "space_group": "Pbam", "share_of_atoms": 0.545, "formation_energy_eV_per_atom": -0.586, "structure_is_from": "the Materials Project"}, {"formula": "Fe", "share_of_atoms": 0.273}, {"formula": "YRh", "space_group": "Pm-3m", "share_of_atoms": 0.182, "formation_energy_eV_per_atom": -0.874, "structure_is_from": "the Materials Project"}], "energy_above_that_mixture_meV_per_atom": 72}, "notes_on_the_results": {"notes": ["The formation energy is relative to hcp Y (ferromagnetic in r²SCAN, unlike the real metal; the moments lower that metal by about 40 meV per Y atom), ferromagnetic bcc Fe, fcc Rh and α-rhombohedral B."]}, "run_times": {"relaxation_and_ground_state": ["The learned potential PET-OMat, first guess at the structure, which DFT may not use (11 atoms): 9 s on 4 vCPUs (AMD EPYC).", "r²SCAN single point, 7 runs (11 atoms): from 10 s (256 k-points, light settings) to 36 s (256 k-points, spin-polarised, light settings) on 4 vCPUs, summing to 2.1 min.", "r²SCAN single point, 16 runs (spin-polarised): from 12 s (11 atoms, 240 k-points, light settings) to 58 s (22 atoms, 384 k-points) on 16 vCPUs (AMD EPYC), summing to 5.8 min.", "r²SCAN relaxation, 4 runs (spin-polarised): from 19 s (11 atoms, 320 k-points, 7 steps) to 61 s (22 atoms, 144 k-points, 6 steps) on 16 vCPUs (AMD EPYC), summing to 2.3 min.", "r²SCAN single point, 3 runs (22 atoms, 128 k-points, spin-polarised, light settings): 25 to 29 s each on 16 vCPUs (AMD EPYC), summing to 83 s.", "r²SCAN single point with band energies (22 atoms, 384 k-points, bands at 182 k-points, spin-polarised): 58 s on 16 vCPUs (AMD EPYC).", "Together these used 2.9 vCPU-hours."]}}